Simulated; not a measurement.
{"formula": "CaPd4Si2", "space_group": "P4_2/mnm", "property": "optical response and colour of a metal", "method": {"name": "r²SCAN", "program": "dft", "known_error": "In our tests on 21 metals, its reflectance near 633 nm missed the measured one by 4 percentage points in the median, but by 19 to 28 in copper, TiN and AuAl₂, and in an earlier test by 38 in VN."}, "notes": ["The spectrum is that of independent particles, without local fields or spin–orbit coupling. The free electrons' damping isn't calculated, but taken as 0.1 eV. The transitions between bands are smeared by 0.1 eV, and their lifetimes, which would smooth peaks and dips, are left out.", "A reflectance is a flat surface's at normal incidence, and the colour is that of its mirror reflection in daylight. They and ε are means over polarisations. The film is free-standing and has that mean ε, and the sunlight is AM1.5G. The sphere is far smaller than the wavelength, and a value for a range is a mean over photon energy.", "The lowest plasmon is taken as the first energy at which ε₁ rises through zero with an ε₂ under 2, or under 5 if that zero is sharp. The strongest peak of energy loss can lie far higher. Over 8 eV ε₁ often grazes zero, so the plasmon can be many eV wide, and another zero could have counted. Its energy hasn't been tested against measurement."], "values": {"unscreened_plasma_energy_of_free_electrons_eV": 4.56, "least_unscreened_plasma_energy_over_polarisations_eV": 4.15, "polarisation_of_plasmon_and_onset": "along c", "lowest_plasmon_eV": 14.41, "interband_onset_eV": null, "reflectance_percent": {"450 nm": 54, "550 nm": 58, "633 nm": 65, "650 nm": 65}, "permittivity_at_633_nm": {"ε1": -10, "ε2": 17}, "interband_ε2": {"0.5 eV": 61, "0.75 eV": 42, "1 eV": 36, "1.25 eV": 27, "1.5 eV": 26, "2 eV": 16, "3 eV": 8.3, "5 eV": 5.2}, "plasmonic_quality_−ε1/ε2_at_633_nm": 0.6, "colour_CIELAB": {"L*": 82, "a*": 3, "b*": 6, "C*": 6}, "sunlight_absorbed_by_an_opaque_piece_percent": 36, "daylight_through_a_10_nm_film_percent": 31, "width_of_hyperbolic_range_eV": 0.0, "absorption_of_a_small_sphere_in_water_um2_per_um3": {"400 to 700 nm": 22, "700 to 1350 nm": 5.0}, "mean_interband_ε2_from_800_to_2500_nm": 36}, "structure": {"cell": {"a": 7.831, "c": 3.728}, "sites": [["Ca", "2a", 0, 0, 0], ["Pd", "8i", 0.1774, 0.5741, 0], ["Si", "4f", 0.2707, 0.2707, 0]], "relaxed_in": "r²SCAN", "starting_structure": "a calculated one from the Alexandria database"}, "ground_state": {"method": "r²SCAN", "program": "dft", "energy_above_hull_meV_per_atom": 21, "magnetic_order": "none"}, "notes_on_the_results": {"notes": ["The free electrons' plasma energy is 4.56 eV (4.2 across c and 5.3 along c). The plasmon is given for light polarised along c, where the crystal conducts best. That polarisation's ε₁ first rises through zero at 5.25 eV, but with an ε₂ of 4.7 that is too damped to count as a plasmon. With such a loss a zero counts only if its width is under a fifth of its energy, and this one's width is more than that energy. The lowest zero that is sharp, or has little loss, is the plasmon at 14.41 eV.", "For light polarised along c, the ε₂ of the transitions between bands is already over 1 at 0.3 eV, the lowest energy that is looked at, so no onset is given. A clear window, in which it stays under 1 just above the plasmon, is looked for only where the plasmon lies under 5 eV.", "At 633 nm, depending on the polarisation, it reflects 62% across c and 71% along c, a contrast of 9 points.", "The absorption of a small sphere of it in water has no strong, clear peak between 0.5 and 5 eV, but rises to 69 μm² per μm³ by 5 eV. The sphere's plasmon needs ε₁ near −3.5 and a small ε₂.", "From 4.39 eV to 5.24 eV, ε₁ is negative for one polarisation and positive for another, and that is the widest of several such stretches. But to count as hyperbolic it has to be larger in size than ε₂ in both, and no such range is 0.05 eV wide. Within that stretch it comes nearest at 4.96 eV, where ε is 0.41 + 5.4i across c and −0.41 + 4.8i along c."]}, "run_times": {"this_property": ["r²SCAN single point with independent-particle optics (14 atoms, 252 k-points, 63-point k-mesh for the optics, 212 bands, k·p interpolation between the k-points): 2.7 min on 4 vCPUs (AMD EPYC)."]}}